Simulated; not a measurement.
{"formula": "Al3BN4", "space_group": "Cm", "property": "phonon spectrum", "method": {"name": "harmonic phonons by finite displacements in r²SCAN", "program": "Our DFT code for the forces and phonopy 4.13 for the interpolation, with our own scripts for the force constants and sums", "known_error": "In our tests of r²SCAN, 11 of 136 crystals with a measured structure had an imaginary mode, and in 7 crystals whose lowest mode was at 20i to 73i cm⁻¹, VASP's lay within 9 cm⁻¹ of it."}, "notes": ["The force constants are from frozen waves at 14 distinct wavevectors, on a superlattice that is at least 11 Å across.", "The LO–TO splitting is from Born charges and ε∞ found by perturbation theory in our DFT code with r²SCAN.", "The optical frequencies at Γ are without the shift of the longitudinal modes.", "The zone's boundary is listed only where a wave doubles the cell.", "The dispersion's lines are in the reciprocal axes of the conventional cell, and run from Γ up to the wave that doubles the primitive cell. A point with * is interpolated, which is least sure for the lowest branches, and can make a real mode imaginary. At ζ = 0 the longitudinal modes have their shift for that direction.", "A negative frequency is an imaginary one.", "Wavevectors q are in the reciprocal axes of the conventional cell.", "The remaining notes are on the crystal's structure and ground state.", "The gap in r²SCAN is typically 20 to 30% too narrow, by our tests."], "caution": "Some of these results are doubtful; see the notes after them.", "values": {"has_imaginary_modes": true, "most_imaginary_frequency_cm-1": -200, "most_imaginary_at": "q = (0, 0, 1/2)", "highest_frequency_cm-1": 1021, "optical_frequencies_at_gamma_cm-1": [-141, 252, 255, 313, 321, 359, 434, 586, 589, 626, 671, 691, 695, 718, 751, 769, 799, 804, 814, 841, 849], "highest_longitudinal_frequency_at_gamma_cm-1": 1021, "frequencies_at_zone_boundary_cm-1": {"q = (0, 0, 1/2)": [-200, 204, 227, 237, 253, 303, 376, 380, 408, 420, 465, 541, 563, 660, 691, 696, 751, 751, 769, 803, 805, 876, 908, 975], "q = (1, 0, 1/2)": [-186, 199, 201, 241, 261, 322, 369, 377, 410, 422, 466, 538, 563, 668, 695, 697, 747, 749, 759, 794, 803, 878, 916, 989], "q = (1, 0, 0)": [-147, 180, 182, 229, 233, 274, 336, 371, 411, 442, 489, 562, 592, 663, 691, 694, 747, 749, 757, 779, 804, 869, 896, 987], "q = (1/2, 1/2, 0)": [230, 273, 317, 350, 359, 382, 411, 435, 459, 538, 572, 582, 602, 646, 679, 683, 713, 767, 772, 782, 814, 834, 854, 888], "q = (1/2, 1/2, 1/2)": [243, 258, 283, 308, 326, 360, 366, 424, 442, 504, 591, 609, 637, 661, 683, 708, 735, 766, 776, 784, 814, 828, 843, 876]}, "dispersion_cm-1": {"(ζ, 0, 0)": {"ζ = 0": [-141, 0, 0, 0, 252, 255, 313, 321, 361, 434, 586, 620, 663, 672, 691, 712, 718, 751, 769, 804, 808, 838, 849, 1014], "ζ = 1/4*": [-145, 57, 69, 105, 251, 255, 312, 316, 376, 436, 584, 607, 647, 673, 692, 705, 723, 750, 774, 802, 804, 844, 855, 1011], "ζ = 1/2": [-148, 111, 126, 206, 241, 256, 303, 316, 409, 438, 561, 577, 627, 673, 693, 693, 730, 749, 775, 790, 804, 859, 867, 1003], "ζ = 7/12*": [-148, 127, 141, 237, 238, 254, 298, 321, 420, 439, 542, 573, 620, 671, 691, 693, 733, 749, 773, 787, 804, 863, 873, 1000], "ζ = 3/4*": [-148, 157, 166, 232, 243, 285, 299, 333, 435, 441, 506, 566, 606, 667, 690, 694, 739, 748, 766, 782, 804, 867, 886, 993], "ζ = 1": [-147, 180, 182, 229, 233, 274, 336, 371, 411, 442, 489, 562, 592, 663, 691, 694, 747, 749, 757, 779, 804, 869, 896, 987]}, "(0, ζ, 0)": {"ζ = 0": [0, 0, 0, 244, 252, 255, 313, 341, 359, 440, 586, 589, 626, 671, 695, 699, 718, 769, 785, 799, 814, 841, 849, 969], "ζ = 1/4*": [127, 184, 245, 260, 316, 340, 378, 399, 451, 462, 569, 613, 622, 665, 670, 678, 730, 752, 774, 791, 806, 824, 848, 944], "ζ = 1/2": [225, 274, 331, 331, 349, 388, 416, 450, 459, 535, 553, 587, 601, 651, 679, 695, 712, 746, 773, 792, 816, 834, 855, 886], "ζ = 3/4*": [170, 259, 272, 310, 341, 354, 375, 423, 439, 476, 500, 564, 573, 655, 665, 715, 725, 739, 766, 781, 828, 849, 898, 932], "ζ = 1": [-147, 180, 182, 229, 233, 274, 336, 371, 411, 442, 489, 562, 592, 663, 691, 694, 747, 749, 757, 779, 804, 869, 896, 987]}, "(0, 0, ζ)": {"ζ = 0": [-141, 0, 0, 0, 252, 255, 314, 321, 359, 434, 586, 624, 640, 682, 691, 695, 732, 751, 771, 804, 811, 837, 848, 997], "ζ = 1/8*": [-153, 58, 76, 108, 258, 260, 318, 320, 365, 434, 581, 615, 626, 680, 691, 691, 731, 751, 780, 799, 804, 849, 858, 994], "ζ = 1/4*": [-175, 116, 140, 213, 268, 270, 308, 336, 385, 430, 560, 576, 606, 668, 691, 695, 734, 751, 781, 797, 803, 863, 880, 987], "ζ = 3/8*": [-194, 170, 194, 257, 270, 300, 310, 362, 412, 423, 502, 551, 579, 661, 691, 696, 745, 751, 772, 803, 803, 873, 900, 979], "ζ = 1/2": [-200, 204, 227, 237, 253, 303, 376, 380, 408, 420, 465, 541, 563, 660, 691, 696, 751, 751, 769, 803, 805, 876, 908, 975]}}, "density_of_states": {"bin_width_cm-1": 100, "percent_of_modes": [1, 3, 12, 15, 11, 9, 14, 19, 13, 4, 0], "percent_imaginary": 1.0}, "mean_frequency_cm-1": null, "zero_point_energy_meV_per_atom": null, "vibrational_entropy_J_per_K_mol_atoms": null, "isochoric_heat_capacity_J_per_K_mol_atoms": null}, "structure": {"cell": {"a": 10.835, "b": 2.993, "c": 5.17, "beta": 117.64}, "sites": [["Al", "2a", 0, 0, 0], ["Al", "2a", 0.2391, 0, 0.5791], ["Al", "2a", 0.4838, 0, 0.4781], ["B", "2a", 0.7332, 0, 0.0493], ["N", "2a", 0.0495, 0, 0.3857], ["N", "2a", 0.2869, 0, 0.2625], ["N", "2a", 0.5668, 0, 0.8904], ["N", "2a", 0.7998, 0, 0.8281]], "relaxed_in": "r²SCAN", "starting_structure": "an ordered model of a disordered alloy, made by putting other elements into a structure from the Materials Project or the Crystallography Open Database and relaxing it with the learned potential PET-OMat"}, "ground_state": {"method": "r²SCAN", "program": "our DFT code", "energy_above_hull_meV_per_atom": 259, "magnetic_order": "none"}, "notes_on_the_results": {"notes": ["There are imaginary modes at 6 of the 14 wavevectors that were calculated. The lowest calculated mode is 200i cm⁻¹ at q = (0, 0, 1/2). It has 45% of its kinetic energy on N, 40% on B and 15% on Al, and moves the atoms mostly along b. B moves furthest. So the crystal would distort at 0 K, unless zero-point motion prevents it. Heat can make such a structure stable, which harmonic phonons can't show.", "The sums over the modes don't count as values, since they need every mode to be real. With every imaginary mode, which is 1.0% of all, taken as a real one of the same size, the sums over the zone give a mean frequency of 562 cm⁻¹, a zero-point energy of 104.6 meV per atom, and at 298 K an entropy of 9.6 and a heat capacity of 14.2 J/(K·mol of atoms)."]}, "run_times": {"this_property": ["Our DFT code, r²SCAN single point, 131 runs: from 5 s (8 atoms, 128 k-points) to 12 s (16 atoms, 64 k-points) on 4 vCPUs (AMD EPYC), summing to 18 min.", "Our DFT code, r²SCAN single point, 152 runs (32 atoms, 32 k-points): 4 to 9 s each on 16 vCPUs (AMD EPYC), summing to 15 min.", "Our DFT code, r²SCAN DFPT permittivity and Born charges with their ground state (8 atoms, 135 k-points, further k-points of its own for the field's response): 7 s on 16 vCPUs (AMD EPYC).", "phonopy, phonon spectrum and thermal properties from given force constants (8 atoms): 5 s on 4 vCPUs (AMD EPYC).", "phonopy, phonon density of states from given force constants (8 atoms): 2 s on 4 vCPUs (Intel Xeon).", "phonopy, phonon dispersion from given force constants (8 atoms): 1 s on 4 vCPUs (Intel Xeon).", "Together these used 5.4 vCPU-hours."]}}